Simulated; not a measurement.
{"formula": "InAlAs2", "space_group": "P-4m2", "property": "point defect", "of": {"defect": "interstitial H"}, "method": {"name": "HSE06 supercell at one k-point, with the atoms held where r²SCAN+rVV10 left them after a search in PBEsol, and corrected for its size", "program": "VASP 6.6.1, with our DFT code for the band gap and the permittivities, and pydefect 0.10.1 for the correction", "known_error": "Hydrogen's levels were 0.09 eV from measured ones on average in eight semiconductors."}, "notes": ["Charges from +1 to −1 were calculated, in a supercell of 48 atoms whose images lie 11.0 Å apart. There, at one mean-value k-point, away from Γ, VASP relaxed eleven defect structures with PBEsol, and then, with r²SCAN+rVV10, the best at each charge that the defect held. A relaxation stops, often at its first step in the second functional, once it is predicted to gain under 4 meV more in the first or 8 meV in the second, and that gain is counted. One that runs out of steps may have up to 50 meV left. The size correction (after Kumagai and Oba) uses a static permittivity of 12.1 to 12.3 by axis.", "Only its likeliest places were calculated, so a lower one may have been missed. Only the nearest neighbours are listed, so longer bonds may be left out.", "The remaining notes are on the crystal's structure and ground state.", "The gap in r²SCAN+rVV10 is typically 20 to 30% too narrow, by our tests."], "caution": "The crystal's structure or ground state is in some doubt; see the notes after the results.", "structure": {"cell": {"a": 4.144, "c": 5.875}, "sites": [["In", "1a", 0, 0, 0], ["Al", "1c", 0.5, 0.5, 0.5], ["As", "2g", 0, 0.5, 0.2714]], "relaxed_in": "r²SCAN+rVV10", "starting_structure": "a calculated one, made by putting other elements into a structure from the Materials Project or the Crystallography Open Database and relaxing it with the learned potential PET-OMat"}, "values": {"host_band_gap_eV": 1.53, "stable_charges": [1, -1], "transition_levels": [{"charges": "+1/-1", "above_valence_band_eV": 0.93, "below_conduction_band_eV": 0.6}]}, "ground_state": {"method": "r²SCAN+rVV10", "program": "our DFT code", "energy_above_hull_meV_per_atom": 12, "magnetic_order": "none"}, "notes_on_the_results": {"notes": ["VASP then ran HSE06 on four of the defect's structures and on the perfect cell, with the atoms held. Those are the states that were stable in r²SCAN or might become so, and the hybrid hasn't tested any other charge. The valence-band top is the perfect cell's highest level, moved by r²SCAN's step from its k-point to the true top, and the gap of 1.5 eV is HSE06's by our DFT code.", "As the Fermi level rises through the gap, the defect's charge goes from +1 to −1. (+1/−1) lies 0.93 eV above the valence-band top and 0.60 eV below the conduction-band bottom. It takes more than one electron at once (negative U), and there the charge 0 lies 0.59 eV higher by a hydrogen-like estimate.", "Counting from the valence-band top, the study from r²SCAN+rVV10's energies, in the same gap, has (+1/−1) at 0.80 eV.", "At a charge of +1, it has 1 As at 1.50 Å. At a charge of −1, it has 2 Al at 1.81 to 1.91 Å.", "The remaining notes are on the crystal's structure and ground state.", "Another structure of this formula, one from Alexandria in space group I-42d, lies 12 meV per atom below the crystal."]}, "run_times": {"this_property": ["Our DFT code, r²SCAN single point, 2 runs (4 atoms): 4 s (96 k-points) and 5 s (392 k-points) on 4 vCPUs (AMD EPYC).", "Our DFT code, r²SCAN single point with band energies, 3 runs (4 atoms): from 3 s (96 k-points, bands at 14 k-points) to 5 s (96 k-points, bands at 78 k-points) on 4 vCPUs (AMD EPYC), summing to 12 s.", "Our DFT code, HSE06 single point with band energies (4 atoms, 245 k-points, bands at 4 k-points): 38 s on 16 vCPUs (AMD EPYC).", "Our DFT code, r²SCAN DFPT Γ-point phonons, permittivity and Born charges with their ground state (4 atoms, 216 k-points, 1,000-point k-mesh for the density and further k-points of its own for the field's response): 79 s on 4 vCPUs (Intel Xeon 6975P-C).", "pydefect, finite-size charge corrections, 16 runs: 2 to 4 s each on 4 vCPUs (AMD EPYC), summing to 40 s.", "Its runs, timed or not, include those on the perfect crystal, and the semilocal search for the defect's structures."]}}